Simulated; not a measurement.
{"formula": "Na6Mn3Cl14", "space_group": "P3", "property": "magnetic ordering temperature, exchange couplings and magnons", "method": {"name": "r²SCAN+U+rVV10 (U = 1.7 eV on Mn) fit to collinear orders' energies, with a classical Monte Carlo", "program": "The DFT code and UppASD 6.0.2", "known_error": "On oxides and fluorides with a U it was mostly too low, and came within a quarter of the measured ordering temperature for 7 of 9 in our first test but only 1 of 11 in a second, where it gave 0.1 to 2 times the measured one, and it was far too high for a ferromagnetic iodide."}, "notes": ["These values belong to the calculated collinear order, which may well not be the real one, and another order would have others.", "The couplings are from the energies of collinear orders, with the relaxed crystal held. 15 runs were made, in cells of up to 46 atoms. The k-meshes have 18 to 36 points.", "The model leaves out anisotropy, which can hold a collinear order against a small gain.", "The Curie–Weiss temperature is much rougher than an ordering temperature, and can have the wrong sign where couplings compete.", "A coupling's neighbours are the number of such pairs that an atom of its first site has, on average.", "With a U the couplings and magnons may still be too strong. Classical spins order too low, which can hide that in the temperature.", "An element's sites are numbered as they come in the structure.", "The remaining notes are on the crystal's structure and ground state.", "In our tests on five chlorides and bromides, the gap in r²SCAN with a U was up to 1.5 eV too narrow.", "r²SCAN+U+rVV10 can choose the wrong magnetic order, or give one to a crystal that really has none."], "caution": "Some of these results are doubtful; see the notes after them.", "values": {"curie_temperature_K": null, "mean_field_temperature_K": null, "curie_weiss_temperature_K": 1.4, "model_keeps_the_order": false, "magnon_bandwidth_meV": null, "mean_spins_with_what_they_induce_μB": {"Mn1": 5.0, "Mn2": 5.0, "Mn3": 3.0}, "chief_couplings": [{"pair": "Mn2–Mn3", "distance_Å": 5.88, "neighbours": 3, "J_meV": 0.12}, {"pair": "Mn2–Mn3", "distance_Å": 8.32, "neighbours": 3, "J_meV": 0.18}, {"pair": "Mn1–Mn1", "distance_Å": 6.4, "neighbours": 2, "J_meV": -0.03}, {"pair": "Mn2–Mn2", "distance_Å": 6.4, "neighbours": 2, "J_meV": -0.03}, {"pair": "Mn3–Mn3", "distance_Å": 6.4, "neighbours": 2, "J_meV": -0.1}, {"pair": "Mn1–Mn3", "distance_Å": 6.49, "neighbours": 3, "J_meV": -0.08}, {"pair": "Mn1–Mn3", "distance_Å": 6.88, "neighbours": 3, "J_meV": -0.02}, {"pair": "Mn1–Mn2", "distance_Å": 6.64, "neighbours": 3, "J_meV": 0.03}, {"pair": "Mn1–Mn2", "distance_Å": 6.71, "neighbours": 3, "J_meV": 0.03}]}, "structure": {"cell": {"a": 10.141, "c": 6.403}, "sites": [["Na", "3d", 0.059, 0.4642, 0], ["Na", "3d", 0.2467, 0.21, 0.4954], ["Mn", "1a", 0, 0, 0.0757], ["Mn", "1b", "1/3", "2/3", 0.5878], ["Mn", "1c", "2/3", "1/3", 0.5121], ["Cl", "1a", 0, 0, 0.7109], ["Cl", "1b", "1/3", "2/3", 0.2223], ["Cl", "3d", 0.0376, 0.2275, 0.2351], ["Cl", "3d", 0.1601, 0.7269, 0.756], ["Cl", "3d", 0.4616, 0.1818, 0.7209], ["Cl", "3d", 0.5134, 0.3843, 0.3017]], "relaxed_in": "r²SCAN+U+rVV10 (U = 1.7 eV on Mn)", "starting_structure": "a calculated one from the Alexandria database"}, "ground_state": {"method": "r²SCAN+U+rVV10", "program": "dft", "energy_above_hull_meV_per_atom": 43, "magnetic_order": "ferromagnetic", "kind_of_order_is_decided_in_this_method": false}, "notes_on_the_results": {"notes": ["They are fitted to E = −Σ J e·e over pairs of unit vectors, so a positive J favours parallel spins. There are 9 couplings, out to 8.3 Å, which take in those of longer bonds. The fit misses the energies by 0.00 meV per spin, where those energies span 0.80 meV per spin. One of the orders lies 0.09 meV per spin below the calculated order.", "All of one atom's couplings add up to: Mn1 −0.19, Mn2 +1.01, Mn3 +0.40 meV.", "Cooled in UppASD, the model ends in a spiral or canted state, 0.09 meV per spin below this order. That gain is 30.1% of the cooled state's energy. In that state the Mn1–Mn3 pairs at 6.49 Å that are parallel in this order have a mean cosine of −0.82, and the Mn1–Mn2 pairs at 6.71 Å that are parallel in this order have a mean cosine of −0.62.", "In a classical Monte Carlo (UppASD) the cooled state orders at 2.0 K, against 3.0 K in mean field. Since that state isn't the collinear order that was calculated, neither of its temperatures is given as a value.", "With the same couplings, quantum spins that all had one S would have mean-field and Curie–Weiss temperatures (S + 1)/S times as large as these classical ones. But the model's moments differ in size, and if the real spins do too, no such factor holds.", "The remaining notes are on the crystal's structure and ground state.", "The magnetic order is undecided, since the lowest states are too close to rank with confidence.", "The gap depends on the order: in r²SCAN+U+rVV10 and on the same k-points, another state, with a net moment of 3.0 μB per formula unit, has a gap that is 0.06 eV wider."]}, "run_times": {"this_property": ["r²SCAN+U+rVV10 single point, 15 runs (spin-polarised): from 15 s (23 atoms, 36 k-points) to 56 s (46 atoms, 18 k-points) on 16 vCPUs (Intel Xeon), summing to 7.3 min.", "UppASD, classical Heisenberg Monte Carlo temperature scan with the model's ground state (3 spins and 21 couplings per cell, supercells of some thousands of spins): 22 s on 16 vCPUs (AMD EPYC).", "Together these used 2.0 vCPU-hours."]}}